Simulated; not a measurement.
{"material": "amorphous SiO₂/largely crystalline HfO₂ with an oxide layer of 75% Th and 25% Al", "family": "dipole layers between amorphous silica and largely crystalline hafnia", "design": {"dopant": "Th", "codopant": "Al", "share": 25}, "added_cations_1e14_per_cm2": {"Al": 1.81, "Th": 5.44}, "method": "Learned potentials made this structure. NEP89 quenched the two films, and PET-MAD relaxed them, and then, with every mass set to 25 u, melted the middle of the stack at 5000 K, held it at 3200 K for 4.5 ps, cooled it to 1400 K in 9 ps and then to 100 K, and relaxed it. r²SCAN at 500 eV (PAW, Γ point, dipole correction) then relaxed it for up to 12 steps, towards 0.12 eV/Å. Atoms tagged 0 stayed where the potentials put them, and those tagged 2 moved as one body. The undoped stacks' and crystalline oxides' values were calculated beforehand in the DFT code, with the same PAW files. A threshold shift is the vacuum step of a blank, which is the same stack with a layer of HfO₂, less this stack's.", "check_against_measurements": "This method missed its check: for six elements, differences between mean shifts were 0.32 V off, where 0.25 was allowed and predicting no change gives 0.44. That supports a large change's direction, and not its size. The other quantities are unchecked. Measured with Al alone, in other stacks: +40 mV for each 10¹⁴/cm² (Suarez-Segovia et al., IEEE Electron Device Letters), and +0.12 V for 0.56 nm of its oxide (Zheng et al., IEEE Transactions on Electron Devices, 2022). No measured shift was compared for Th.", "limits": "There is no silicon channel, gate metal or fixed charge, and the layer was put at the interface by hand. The potentials have no explicit long-range electrostatics. PET-MAD's energies favour large dipoles more than r²SCAN's do, so it probably exaggerates differences between layers. The slab's free faces can set its gap. The melt's height is fixed by an assumed volume for each oxide, which the added thickness mostly repeats.", "note": "This is one small glass. Its step scatters from glass to glass by 0.6 to 1.2 V, depending on the layer, so only the mean of many is a prediction. A state's shares are as the DFT code divides it among the atoms, and another division would give other shares.", "zero_of_the_shifts": "The blank only adds HfO₂ to HfO₂, which should shift nothing, yet its vacuum step lies 0.26 ± 0.05 V from that of the stack with no layer, for an unknown cause. So the zero of these shifts is unsure by about that much, and those from the blank were mostly more negative than the measured ones. This layer's mean shift is negative from the blank and positive from the stack with no layer, so the calculation doesn't show which way it moves a threshold.", "threshold_shift_of_all_cells_V": {"mean": -0.252, "standard_error": 0.064, "cells": 127, "mean_from_the_stack_with_no_layer": 0.019}, "r2SCAN": {"vacuum_step_hafnia_less_silica_eV": -1.506, "slab_gap_eV": 4.375, "highest_filled_state_shares": {"O": 0.94, "Si": 0.0, "Hf": 0.03, "Al": 0.0, "Th": 0.02}, "lowest_empty_state_shares": {"O": 0.43, "Si": 0.01, "Hf": 0.43, "Al": 0.0, "Th": 0.13}, "threshold_shift_V": -0.418, "largest_force_left_eV_per_angstrom": 0.582, "dopants": {"Al": {"effective_coordination_number": 4.22, "oxygen_bond_angstrom": 1.787, "share_of_its_oxygens_on_Si": 0.56, "share_of_its_oxygens_on_Hf": 0.33}, "Th": {"effective_coordination_number": 5.38, "oxygen_bond_angstrom": 2.336, "share_of_its_oxygens_on_Si": 0.48, "share_of_its_oxygens_on_Hf": 0.41}}, "Si_O_Si_bridges": 41, "oxygens_on_one_Si": 14, "O_O_bonds": 0}, "structure_from_the_learned_potentials": {"cell_angstrom": [10.5, 10.5, 29.0], "elements": "O O O O O Si O Si O O O O Si O Si O Si O Si O O O O Si O Si Si Si O Si O O O Si O Si Si O Si Si O O Si O O Si O Si O O O O O O O Si Si O O O O Si O O O O O O Si O O Si O O O O Hf O Hf Hf Hf Hf O O O O O O O Hf O O O O O O Hf O Hf Hf O O O O O O Hf O O O O Hf O Hf O O O Hf O Hf O O O O Hf O O O O O Hf Hf Hf O O Hf Hf O O Hf O Hf Hf Hf Al O O O O Th O O O Th O Th Th O O Th O O O O O Al Th", "tags": "11101000101010011001111111101001000111111101001000110011101000000100001011211122222121222121112122121111212211212121222222112212221211111211211211111111111111111111111", "positions_angstrom": [[3.019, 2.828, 14.151], [2.129, 7.927, 9.898], [6.239, 5.561, 11.566], [7.817, 4.798, 7.878], [3.512, 6.34, 11.896], [1.522, 1.25, 6.128], [5.402, 3.393, 7.621], [4.64, 0.647, 6.259], [5.196, 10.162, 15.259], [2.52, 8.545, 5.308], [4.051, 4.822, 9.618], [1.077, 5.396, 6.608], [4.487, 0.551, 9.41], [9.558, 6.74, 7.84], [8.636, 4.002, 6.722], [9.583, 0.937, 9.271], [1.052, 8.193, 11.126], [3.071, 0.876, 6.014], [10.462, 2.067, 8.481], [5.224, 5.502, 13.957], [0.388, 6.722, 11.482], [7.71, 6.68, 9.776], [10.403, 9.219, 10.53], [9.962, 5.913, 12.561], [0.074, 1.074, 11.854], [6.718, 9.897, 11.386], [3.394, 2.839, 15.735], [1.106, 8.886, 6.025], [10.053, 4.338, 12.015], [4.436, 5.568, 5.626], [0.708, 10.421, 5.565], [0.586, 2.876, 9.753], [4.964, 9.688, 5.625], [10.241, 6.297, 6.42], [1.336, 2.779, 5.522], [4.849, 9.878, 13.664], [3.459, 4.976, 11.11], [5.768, 10.343, 10.162], [5.709, 4.528, 12.728], [9.766, 0.201, 10.739], [3.964, 2.521, 18.527], [9.816, 5.05, 9.619], [2.011, 4.146, 6.154], [8.217, 0.07, 11.334], [1.316, 8.785, 7.652], [4.153, 4.334, 8.106], [1.923, 4.373, 11.084], [5.995, 3.208, 6.097], [0.04, 7.7, 5.642], [4.352, 5.691, 7.247], [8.465, 6.511, 12.398], [3.891, 1.706, 10.38], [7.597, 3.036, 5.991], [9.241, 5.176, 5.753], [3.161, 10.115, 9.279], [0.34, 4.25, 10.566], [7.277, 6.77, 11.332], [9.753, 3.099, 7.463], [6.776, 8.285, 11.473], [5.626, 4.54, 5.232], [3.855, 8.33, 7.546], [4.02, 8.399, 5.917], [4.667, 7.1, 5.18], [5.421, 1.825, 5.493], [1.115, 1.322, 7.673], [4.693, 8.311, 13.511], [2.792, 3.655, 7.508], [5.012, 0.698, 7.843], [2.661, 8.774, 8.569], [3.067, 4.83, 5.112], [4.342, 3.879, 12.012], [8.626, 5.834, 8.808], [0.389, 0.509, 18.22], [3.036, 1.331, 16.376], [2.214, 2.126, 23.886], [6.655, 5.096, 18.058], [4.039, 9.483, 19.728], [5.759, 8.362, 19.945], [7.463, 8.523, 23.459], [2.212, 5.937, 22.364], [0.463, 8.524, 23.462], [0.463, 3.273, 23.461], [7.464, 7.05, 22.071], [9.183, 0.39, 20.242], [0.462, 9.775, 21.877], [3.917, 8.044, 18.204], [0.464, 1.802, 22.072], [5.714, 7.378, 23.885], [0.464, 4.525, 21.879], [5.62, 6.849, 18.435], [9.211, 9.817, 23.833], [5.72, 5.671, 20.26], [3.893, 5.532, 18.331], [9.407, 8.405, 19.789], [9.212, 2.126, 23.885], [9.167, 3.101, 20.062], [3.964, 8.523, 23.463], [7.462, 1.801, 22.071], [5.737, 1.617, 18.668], [5.712, 5.937, 22.363], [2.574, 6.698, 14.637], [1.993, 3.21, 19.783], [3.578, 0.256, 13.163], [6.091, 7.057, 16.352], [2.213, 7.377, 23.888], [9.115, 5.674, 19.943], [5.712, 0.688, 22.361], [9.213, 7.376, 23.887], [5.746, 0.397, 20.237], [2.286, 8.379, 20.13], [3.961, 4.523, 21.88], [0.616, 9.554, 19.674], [7.462, 9.774, 21.876], [2.31, 6.892, 18.706], [3.961, 9.773, 21.878], [2.149, 5.649, 20.285], [2.21, 9.818, 23.836], [2.212, 0.688, 22.362], [0.463, 7.051, 22.072], [9.213, 0.688, 22.36], [5.713, 2.127, 23.886], [5.712, 4.569, 23.838], [5.735, 3.104, 20.117], [7.429, 2.667, 18.218], [7.463, 3.273, 23.462], [3.963, 1.801, 22.073], [0.67, 5.643, 18.109], [3.962, 7.05, 22.075], [7.461, 4.524, 21.878], [2.21, 4.568, 23.838], [7.384, 4.266, 19.752], [9.213, 5.937, 22.363], [7.588, 9.327, 19.801], [0.082, 2.995, 17.979], [6.154, 10.424, 12.819], [1.97, 1.931, 18.209], [3.933, 4.165, 19.795], [9.212, 4.566, 23.835], [2.368, 0.436, 19.888], [9.141, 1.625, 18.66], [5.713, 9.819, 23.835], [0.302, 4.371, 19.718], [9.502, 7.062, 18.048], [3.963, 3.272, 23.463], [3.958, 6.747, 13.568], [1.467, 8.763, 12.582], [6.81, 3.531, 13.316], [8.345, 0.169, 14.912], [10.396, 6.007, 14.101], [2.541, 1.882, 12.249], [0.16, 2.615, 14.293], [8.916, 5.573, 16.741], [9.372, 8.194, 16.262], [0.05, 4.255, 15.852], [2.204, 3.56, 16.619], [6.706, 4.746, 15.849], [7.377, 9.097, 16.166], [4.64, 10.458, 17.945], [2.476, 9.279, 15.908], [8.725, 1.921, 13.674], [7.534, 7.867, 18.268], [8.446, 3.286, 15.47], [0.789, 8.161, 18.094], [7.579, 0.081, 18.137], [4.926, 3.3, 16.017], [3.816, 10.252, 16.382], [1.103, 8.21, 14.757]]}, "structure_after_r2SCAN": {"cell_angstrom": [10.5, 10.5, 29.0], "elements": "O O O O O Si O Si O O O O Si O Si O Si O Si O O O O Si O Si Si Si O Si O O O Si O Si Si O Si Si O O Si O O Si O Si O O O O O O O Si Si O O O O Si O O O O O O Si O O Si O O O O Hf O Hf Hf Hf Hf O O O O O O O Hf O O O O O O Hf O Hf Hf O O O O O O Hf O O O O Hf O Hf O O O Hf O Hf O O O O Hf O O O O O Hf Hf Hf O O Hf Hf O O Hf O Hf Hf Hf Al O O O O Th O O O Th O Th Th O O Th O O O O O Al Th", "tags": "11101000101010011001111111101001000111111101001000110011101000000100001011211122222121222121112122121111212211212121222222112212221211111211211211111111111111111111111", "positions_angstrom": [[3.905, 2.649, 14.043], [2.186, 7.863, 9.851], [6.197, 5.509, 11.541], [7.817, 4.798, 7.878], [3.446, 6.278, 12.01], [1.522, 1.25, 6.128], [5.402, 3.393, 7.621], [4.64, 0.647, 6.259], [5.346, 10.138, 15.08], [2.52, 8.545, 5.308], [4.052, 4.862, 9.606], [1.077, 5.396, 6.608], [4.444, 0.555, 9.386], [9.558, 6.74, 7.84], [8.636, 4.002, 6.722], [9.498, 0.955, 9.169], [1.01, 8.186, 10.951], [3.071, 0.876, 6.014], [10.462, 2.067, 8.481], [5.268, 5.402, 14.0], [0.248, 6.752, 11.21], [7.731, 6.665, 9.794], [10.42, 9.217, 10.293], [9.946, 6.005, 12.397], [-0.054, 1.008, 11.698], [6.643, 9.792, 11.282], [4.033, 2.747, 15.63], [1.106, 8.886, 6.025], [10.022, 4.396, 11.928], [4.436, 5.568, 5.626], [0.708, 10.421, 5.565], [0.588, 2.841, 9.766], [4.964, 9.688, 5.625], [10.241, 6.297, 6.42], [1.336, 2.779, 5.522], [4.792, 9.778, 13.571], [3.468, 4.997, 11.098], [5.67, 10.228, 10.091], [5.737, 4.469, 12.733], [9.672, 0.127, 10.576], [4.329, 2.807, 18.344], [9.817, 4.986, 9.538], [2.011, 4.146, 6.154], [8.146, -0.121, 11.124], [1.316, 8.785, 7.652], [4.153, 4.334, 8.106], [1.925, 4.413, 11.027], [5.995, 3.208, 6.097], [0.04, 7.7, 5.642], [4.352, 5.691, 7.247], [8.403, 6.504, 12.417], [3.931, 1.732, 10.352], [7.597, 3.036, 5.991], [9.241, 5.176, 5.753], [3.093, 10.152, 9.245], [0.371, 4.259, 10.493], [7.213, 6.719, 11.316], [9.753, 3.099, 7.463], [6.628, 8.186, 11.448], [5.626, 4.54, 5.232], [3.855, 8.33, 7.546], [4.02, 8.399, 5.917], [4.667, 7.1, 5.18], [5.421, 1.825, 5.493], [1.115, 1.322, 7.673], [4.533, 8.216, 13.543], [2.792, 3.655, 7.508], [5.012, 0.698, 7.843], [2.661, 8.774, 8.569], [3.067, 4.83, 5.112], [4.368, 3.883, 11.954], [8.626, 5.834, 8.808], [0.766, 0.834, 17.841], [3.393, 1.35, 16.292], [2.628, 2.567, 23.446], [7.145, 5.564, 17.702], [4.509, 9.92, 19.362], [6.13, 8.733, 19.523], [7.878, 8.964, 23.019], [2.626, 6.378, 21.924], [0.878, 8.966, 23.022], [0.878, 3.714, 23.021], [7.878, 7.491, 21.631], [9.541, 0.841, 19.81], [0.877, 10.216, 21.437], [4.321, 8.54, 17.604], [0.878, 2.243, 21.631], [6.129, 7.82, 23.445], [0.878, 4.966, 21.439], [6.032, 7.249, 17.981], [9.626, 10.258, 23.392], [6.116, 6.083, 19.83], [4.332, 5.947, 17.895], [9.743, 8.841, 19.409], [9.627, 2.567, 23.445], [9.609, 3.52, 19.608], [4.378, 8.964, 23.022], [7.877, 2.242, 21.631], [6.172, 2.073, 18.106], [6.127, 6.378, 21.923], [2.547, 6.526, 14.797], [2.402, 3.64, 19.452], [3.507, 0.11, 13.064], [6.583, 7.332, 15.931], [2.627, 7.818, 23.447], [9.562, 6.112, 19.501], [6.126, 1.129, 21.921], [9.627, 7.818, 23.447], [6.206, 0.827, 19.818], [2.732, 8.79, 19.592], [4.375, 4.964, 21.44], [0.981, 9.897, 19.278], [7.877, 10.215, 21.435], [2.72, 7.291, 18.189], [4.376, 10.214, 21.438], [2.568, 6.114, 19.819], [2.625, 10.259, 23.395], [2.627, 1.129, 21.922], [0.878, 7.492, 21.632], [9.628, 1.13, 21.92], [6.127, 2.568, 23.446], [6.127, 5.01, 23.397], [6.205, 3.528, 19.612], [7.918, 3.171, 17.687], [7.877, 3.714, 23.022], [4.378, 2.242, 21.632], [1.163, 5.969, 17.622], [4.377, 7.491, 21.635], [7.875, 4.965, 21.438], [2.624, 5.009, 23.398], [7.837, 4.661, 19.352], [9.628, 6.379, 21.922], [7.939, 9.812, 19.365], [0.579, 3.353, 17.56], [6.106, 10.299, 12.72], [2.379, 2.23, 17.954], [4.364, 4.57, 19.388], [9.627, 5.008, 23.395], [2.719, 0.836, 19.57], [9.561, 2.027, 18.197], [6.128, 10.26, 23.394], [0.754, 4.772, 19.276], [9.81, 7.4, 17.682], [4.378, 3.714, 23.023], [3.947, 6.606, 13.683], [1.398, 8.732, 12.404], [6.977, 3.584, 13.233], [8.755, 0.461, 14.546], [10.567, 6.215, 13.84], [2.66, 1.95, 12.342], [0.913, 2.834, 13.731], [9.408, 5.82, 16.415], [9.681, 8.464, 15.829], [0.801, 4.611, 15.496], [2.863, 3.71, 16.275], [7.36, 4.934, 15.62], [7.667, 9.453, 15.72], [5.176, 10.806, 17.636], [2.681, 9.409, 15.675], [9.201, 2.21, 13.352], [7.905, 8.331, 17.845], [9.157, 3.624, 15.055], [1.071, 8.465, 17.716], [7.991, 0.55, 17.675], [5.597, 3.037, 16.079], [4.106, 10.149, 16.343], [1.231, 8.398, 14.606]]}, "run_times": ["melt and quench of 2 cells with the learned potential PET-MAD, 64 runs (167 atoms): 3,600 to 5,682 s each on 4 vCPUs (AMD EPYC).", "r²SCAN relaxation, 127 runs (167 atoms): 162 to 1,112 s each on 16 vCPUs (AMD EPYC, Intel Xeon).", "HSE06 single point, 4 runs (167 atoms): 688 to 862 s each on 16 vCPUs (AMD EPYC, Intel Xeon)."]}